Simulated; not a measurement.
{"formula": "ZrTi3Mn2", "space_group": "P4/mmm", "property": "Bader charges", "method": {"name": "r²SCAN, with Bader's analysis of the density", "program": "our DFT code", "known_error": "In our tests on over 100 crystals, our DFT code's and VASP's mean charges of an element differed by 0.01 e in the median, and by about 0.3 e at most, in perchlorates, where our DFT code's match a calculation with all the electrons."}, "notes": ["Sites are numbered by element in the order of the structure's list, and are given only where an element's atoms differ by 0.05 e or more.", "A Bader charge is not an oxidation state: in a salt it's usually smaller, and in an alloy it also counts how the atoms share the space.", "Our own script averages the atoms' charges, and gives any maximum of the density on a bond between two like atoms of a non-metal or metalloid to those atoms.", "The remaining notes are on the crystal's structure and ground state.", "r²SCAN can give a metal moments that are too large, or that the real one lacks, and can choose the wrong order."], "caution": "Some of these results are doubtful; see the notes after them.", "values": {"mean_charges_e": null}, "structure": {"cell": {"a": 3.024, "c": 10.24}, "sites": [["Zr", "1a", 0, 0, 0], ["Ti", "1d", 0.5, 0.5, 0.5], ["Ti", "2h", 0.5, 0.5, 0.2183], ["Mn", "2g", 0, 0, 0.3516]], "relaxed_in": "r²SCAN", "starting_structure": "a calculated one from the Alexandria database"}, "ground_state": {"method": "r²SCAN", "program": "our DFT code", "energy_above_hull_meV_per_atom": 56, "magnetic_order": "ferrimagnetic"}, "notes_on_the_results": {"notes": ["A run for this analysis departs from the ground state's: a moment differs by 0.18 μB. So one of the two isn't converged, or they are in different states. For that reason its figures, which follow, don't count as the crystal's values.", "Bader charges, in e, as each element's mean: Zr −0.07, Ti +0.93 and Mn −1.36.", "Where an element's atoms differ, their charges by site are: Ti1 +1.17 and Ti2 +0.81.", "The atoms' regions have mean volumes, in Å³, of: Zr 22.3, Ti 11.9 and Mn 17.9.", "The remaining notes are on the crystal's structure and ground state.", "In its magnetic order, a distortion shifts atoms by up to 0.02 Å, which is averaged out in the structure that is given."]}, "run_times": {"this_property": ["Our DFT code, r²SCAN single point with Bader charges (6 atoms, 972 k-points, spin-polarised): 3.1 min on 4 vCPUs (AMD EPYC)."]}}